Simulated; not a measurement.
{"formula": "Ni2Rh9Pt", "space_group": "P4/mmm", "property": "magnetic ground state among collinear orders", "method": {"name": "r²SCAN", "program": "dft", "known_error": "On metals of V to Ni other than oxides and halides in our tests, it told rightly whether a magnet has a net moment or is an antiferromagnet in 82 of 96, made strong magnets' net moments 14% too large on average, and gave moments to 13 of 22 that have no magnetic order. Its competing phases and elements may have used any of our builds. Put on one zero, their energies agreed within 0.13 meV per atom in nine of ten, but about one magnetic run in fifty ended in another state."}, "notes": ["The moments are spins alone, and a site's is that within a sphere whose radius is about 0.4 of its atom's shortest bond.", "A label such as Rh2 counts that element's sites, in the structure's order.", "The values with spin–orbit coupling rest on a further run, with no atom moved and the spins started along c. All the others leave it out.", "Plain r²SCAN's moments in the antiferromagnetic metals that we tested were about right where the measured ones are large, but 1 to 2 μB too high where those are about 2 μB or less. Plain r²SCAN also gives moments, small or large, to many metals that have no magnetic order."], "caution": "Some of these results are doubtful; see the notes after them.", "structure": {"cell": {"a": 3.782, "c": 11.313}, "sites": [["Ni", "2g", 0, 0, 0.3362], ["Rh", "1c", 0.5, 0.5, 0], ["Rh", "2e", 0, 0.5, 0.5], ["Rh", "2h", 0.5, 0.5, 0.3359], ["Rh", "4i", 0, 0.5, 0.1727], ["Pt", "1a", 0, 0, 0]], "relaxed_in": "r²SCAN", "starting_structure": "a calculated one from the Alexandria database"}, "values": {"magnetic_order": "antiferromagnetic", "kind_of_order_is_decided_in_this_method": false, "net_moment_μB_per_formula_unit": 0.0, "site_moments_μB": {"Ni": [1.04, -1.04], "Rh2": [0.58, -0.58], "Rh3": [0.61, -0.61], "Rh4": [0.46, -0.46]}, "with_spin_orbit": {"sizes_of_spin_moments_μB": {"Ni": 1.04, "Rh": {"from": 0.0, "to": 0.61}}}, "without_it_on_the_same_k_points": {"sizes_of_spin_moments_μB": {"Ni": 1.05, "Rh": {"from": 0.0, "to": 0.62}}}, "list_of_orders": [{"order": "the ground state's order (spins opposed in none of the Ni–Ni pairs at 3.70 Å, none at 3.78 Å and all of the Rh4–Rh4 pairs at 3.93 Å)", "energy_meV_per_magnetic_atom": -3.0}, {"order": "parallel spins", "energy_meV_per_magnetic_atom": 0}, {"order": "spins opposed in all of the Ni–Ni pairs at 3.70 Å, none at 3.78 Å and all of the Rh4–Rh4 pairs at 3.93 Å (0.5 μB on only 3/4 of the Rh)", "energy_meV_per_magnetic_atom": 36}]}, "ground_state": {"method": "r²SCAN", "program": "dft", "energy_above_hull_meV_per_atom": 41}, "notes_on_the_results": {"notes": ["By their coarse meshes of k-points, the list's energies can be several meV off.", "The magnetic order is undecided, since the lowest states are too close to rank with confidence. One of them has a net moment of 6.8 μB per formula unit, and the values are for another. Spins are parallel out to 7.56 Å, and opposed in all of the Rh3–Rh3 pairs at 7.60 Å and in all of the Ni–Ni pairs at 7.61 Å. That leaves out the Rh atoms with smaller moments. The spins form (001) layers 1.9 to 7.6 Å apart, three up and three down.", "This is the lowest state found from 39 collinear starts. The list's distances and energies, per magnetic atom, are from rougher runs with fewer k-points, on the structure relaxed from parallel spins. With the two compared states relaxed and with the full k-points, this state lies 3.7 meV per magnetic atom below parallel spins. The list leaves out further states, from +53 up. The atoms that count as magnetic here are all of the Ni and 4/9 of the Rh."]}}